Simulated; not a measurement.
{"formula": "LiTlOs2O8", "space_group": "C2/m", "property": "relaxed structure and formation energy", "method": {"name": "r²SCAN", "program": "our DFT code", "known_error": "On oxides and halides in our tests, it missed measured formation enthalpies by 0.07 eV per atom and volumes by 1% on average. Its competing phases and elements may have used any of our builds. Put on one zero, their energies agreed within 0.13 meV per atom in nine of ten, but about one magnetic run in fifty ended in another state."}, "notes": ["A learned potential took the relaxation's first steps, and DFT finished it. No distortion of lower symmetry was looked for, except any that an order of spins or orbitals brings, so the crystal may be unstable against one.", "The values with spin–orbit coupling rest on a further run, with no atom moved and the spins started along c. All the others leave it out. In our tests on six compounds, our DFT code and VASP differed by 0.01 eV per atom on average in the coupling's effect on the formation energy.", "The hull is built from a list of measured and predicted phases of these elements, in the same method. Most of those were relaxed by a learned potential and then loosely by DFT, which in a few left the potential's cell as it was.", "In our tests the cohesive energies of 22 transition metals missed by 0.4 eV per atom on average, and a compound carries its elements' errors in proportion.", "Without spin–orbit coupling, which lowers free atoms of Tl, Pb, Bi and Po, the cohesive energy is too high.", "A label such as O1 counts that element's sites, in the structure's order.", "The formation energy is relative to bcc Li, hcp Tl, hcp Os and O₂ molecules.", "Our list of phases has no other structure of this formula, so none was compared.", "Without a U, r²SCAN can turn an insulating oxide or halide with moments into a metal.", "r²SCAN can give a metal moments that are too large, or that the real one lacks, and can choose the wrong order."], "caution": "Some of these results are doubtful; see the notes after them.", "values": {"formation_energy_eV_per_atom": -1.17, "energy_above_hull_meV_per_atom": 47, "cohesive_energy_eV_per_atom": 4.72, "band_gap_eV": 0.0, "states_at_fermi_level_per_eV_per_atom": 0.05, "unenhanced_sommerfeld_coefficient_mJ_per_K2_per_mol_of_atoms": 0.12, "density_g_per_cm3": 6.08, "volume_Å3_per_atom": 16.38, "magnetic_order": "ferromagnetic", "kind_of_order_is_decided_in_this_method": false, "net_moment_μB_per_formula_unit": 2.0, "formation_energy_with_spin_orbit_eV_per_atom": -1.154, "band_gap_with_spin_orbit_eV": 0.0, "states_at_fermi_level_with_spin_orbit_per_eV_per_atom": 0.06, "dimensions_of_bonding": 3, "is_polar": false, "nearest_neighbours_Å": {"Os–O": 1.73, "Li–O": 2.04, "Tl–O": 2.81}, "neighbours": {"Li": "6 O (2 at 2.04 and 4 at 2.16 Å) [LiO₆ octahedron, angles 87 to 93°]", "Tl": "10 O (4 at 2.81, 2 at 2.87 and 4 at 3.36 Å)", "Os": "4 O (1 at 1.73, 1 at 1.74 and 2 at 1.75 Å) [OsO₄ tetrahedron, angles 104 to 121°]", "O1": "1 Os at 1.73 Å and 1 Li at 2.04 Å", "O2": "1 Os at 1.74 Å and 3 Tl (1 at 2.87 and 2 at 3.36 Å)", "O3": "1 Os at 1.75 Å, 1 Li at 2.16 Å and 1 Tl at 2.81 Å"}, "shortest_distances_of_other_pairs_Å": {"Li–Os": 3.48, "Tl–Os": 3.83, "Li–Tl": 3.95, "Os–Os": 3.99}, "lowest_mixture_of_other_formulas": [{"formula": "Tl2OsO5", "space_group": "P6_3/m", "share_of_atoms": 0.333, "formation_energy_eV_per_atom": -1.019, "structure_is_by_analogy": true}, {"formula": "LiOs2O6", "space_group": "P321", "share_of_atoms": 0.281, "formation_energy_eV_per_atom": -1.347, "structure_is_from": "Alexandria"}, {"formula": "OsO4", "space_group": "C2/c", "share_of_atoms": 0.26, "formation_energy_eV_per_atom": -1.023, "structure_is_from": "the Materials Project"}, {"formula": "Li5OsO6", "space_group": "C2/m", "share_of_atoms": 0.125, "formation_energy_eV_per_atom": -1.854, "structure_is_from": "the Materials Project"}], "energy_above_that_mixture_meV_per_atom": 47}, "structure": {"cell": {"a": 8.377, "b": 5.961, "c": 7.909, "beta": 95.55}, "sites": [["Li", "2a", 0, 0, 0], ["Tl", "2c", 0, 0, 0.5], ["Os", "4i", 0.385, 0, 0.2094], ["O", "4i", 0.2441, 0, 0.0347], ["O", "4i", 0.3252, 0, 0.4144], ["O", "8j", 0.0092, 0.2486, 0.8027]], "relaxed_in": "r²SCAN", "before_relaxation": {"source": "a calculated one from the Alexandria database", "space_group": "C2/m", "cell": {"a": 9.09, "b": 6.027, "c": 7.99, "beta": 93.82}, "sites": [["Li", "2a", 0, 0, 0], ["Tl", "2c", 0, 0, 0.5], ["Os", "4i", 0.3694, 0, 0.2138], ["O", "4i", 0.2241, 0, 0.058], ["O", "4i", 0.3099, 0, 0.4199], ["O", "8j", 0.0258, 0.2545, 0.8054]]}}, "notes_on_the_results": {"notes": ["The states at the Fermi level are averaged over about 0.1 eV. Its bands overlap so little that this average may be what gives it most of them, so they and the Sommerfeld coefficient are only rough.", "Through its 6 O, Li shares edges with 2 Tl, and corners with 6 Os. Through its 10 O, Tl shares edges with 2 Li, 6 Tl and 4 Os, and corners with 2 Os. Through its 4 O, Os shares edges with 2 Tl, and corners with 3 Li and 1 Tl.", "The magnetic order is undecided, since the lowest states are too close to rank with confidence.", "Any gap is under 0.05 eV, as the valence and conduction bands touch or nearly do.", "With spin–orbit coupling any gap is at most 0.02 eV."]}, "run_times": {"relaxation_and_ground_state": ["The learned potential PET-MAD, first guess at the structure, which DFT may not use (12 atoms): 19 s on 4 vCPUs (AMD EPYC).", "Our DFT code, r²SCAN single point, 2 runs (12 atoms): 8 s (147 k-points, light settings) and 13 s (48 k-points, spin-polarised) on 4 vCPUs (Intel Xeon).", "Our DFT code, r²SCAN single point, 23 runs (spin-polarised, light settings): from 6 s (12 atoms, 144 k-points) to 32 s (24 atoms, 96 k-points) on 16 vCPUs (Intel Xeon), summing to 5.2 min.", "Our DFT code, r²SCAN relaxation, 8 runs (spin-polarised): from 15 s (24 atoms, 48 k-points, 2 steps) to 1.8 min (24 atoms, 240 k-points, 5 steps) on 16 vCPUs (Intel Xeon), summing to 6.1 min.", "Our DFT code, r²SCAN single point with band energies, 5 runs (12 atoms, 480 k-points, spin-polarised): from 13 s (bands at 22 k-points) to 50 s (bands at 328 k-points) on 16 vCPUs (Intel Xeon), summing to 2.3 min.", "Our DFT code, r²SCAN single point with density of states (12 atoms, 108 k-points, 864-point k-mesh for the density of states, spin-polarised): 27 s on 16 vCPUs (Intel Xeon).", "Our DFT code, r²SCAN+SOC single point with density of states (12 atoms, 108 k-points, 864-point k-mesh for the density of states): 2.7 min on 16 vCPUs (Intel Xeon).", "Our DFT code, r²SCAN+SOC single point with band energies (12 atoms, 108 k-points, bands at 19 k-points): 22 s on 16 vCPUs (Intel Xeon).", "Together these used 4.6 vCPU-hours."]}}